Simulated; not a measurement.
{"step": "Al(CH3CH(CH2)CH3)2(Cp)* → Al(CH3CH(CH2)CH3)(Cp)* + CH3CH(CH2)CH3*", "abbreviations": {"CH3CH(CH2)CH3": "isobutyl, C4H9", "Cp": "cyclopentadienyl, C5H5"}, "face": "Ni₂Al₃(10-11)", "about": "Part of a network of reactions for the thermal atomic layer deposition of Ni2Al3 on itself. The slab was cut from the crystal at rev-vdW-DF2's lattice (a = 4.023, c = 4.895 Å), and is 8.5 Å thick, with its lowest 56% of atoms held and Al outermost. In rev-vdW-DF2 it had the lowest surface energy of 27 endings of 9 low-index faces that aren't polar, each in its smallest cell, at chemical potentials midway between those of the film's equilibria with its two neighbouring solids. In rev-vdW-DF2's tests of this slab with Cl, CO and an adatom, a finer k-mesh than the energies' moved an energy of adsorption by up to 0.01 eV (0.9%), a wider cell (where the site was the same) by 0.01 eV (0.9%), and more held layers by 0.04 eV (2.9%), where the percentages are of those energies' mean size.", "method": "Plane-wave PAW DFT in our DFT code. rev-vdW-DF2 made the structures and vibrations, from starts that learned potentials proposed, and r²SCAN+rVV10, optB88-vdW and RPBE are single points on those structures. optB88-vdW is close kin to rev-vdW-DF2, so their agreement shows little, and RPBE has no dispersion, so it binds large fragments too weakly. A star marks what is adsorbed. Each fragment is alone in its cell on a clean face, where a film that grows is crowded and rough. Energies are electronic, with no zero-point energy unless they say so. The slab is Al96Ni48, with its lowest 80 atoms held, in a cell of 1.93 nm² by 27.5 Å, with a dipole correction. Its k-mesh is 2×2 shifted for structures and 3×3 for energies, which are extrapolated from a Gaussian smearing of 0.2 eV. Each energy had a search for lower electronic states. rev-vdW-DF2's also tested for a magnet, and the other methods have spin only where it found one. Wavenumbers are with the slab held still, so by the reduced mass the stretch of a bond to one of its atoms is too low, by up to about half where that atom is much the lighter. Reactants and products are each at their lowest found, and apart, from runs that aren't among those timed here. Free molecules and solids were relaxed in rev-vdW-DF2 too, in cells and meshes of their own, and each method has one cutoff for them and the slab. Atoms count as bonded within 1.22 times the sum of their covalent radii plus 0.1 Å, and hollows of different stacking aren't told apart.", "search": "The learned potential PET-MAD began 18 scans and 40 guesses with the bonds half made, and refined the lowest, which it also tried at 24 other places. Another learned potential climbed from 32 copies of the lowest tops. DFT tried 4 of the lowest paths, and a lower one may exist. Moves between sites and conformers are taken to be faster than the step. One calculator jumped between all these structures, which is the likely cause of any warning on its trajectory's energy.", "known_errors": ["Against 15 barriers of small molecules on Ru, Rh, Ir and NiAl, derived from measurements (three are those of functionals that match molecular beams, one of them RPBE), the mean absolute error was 0.41 eV (46% of the mean size) in rev-vdW-DF2, 0.50 (55%) in r²SCAN+rVV10, 0.35 (39%) in optB88-vdW and 0.16 (18%) in RPBE. On average rev-vdW-DF2 put the 7 from the gas 0.56 eV (77%) too low, the 5 splittings on the surface 0.29 eV (31%) too low and the 3 recombinations 0.28 eV (22%) too high. In rev-vdW-DF2, 29 differences between them of over 0.2 eV (0.87 on average) were 58% off, and 86% had the right sign. So rev-vdW-DF2 missed our pass mark (0.2 eV and 25%, with differences under 50% off and 85% right in sign). RPBE met it. Trends between faces are barely tested. No measured case had a halogen, a precursor or a large ligand, or was on Mo or a silicide.", "In all 26 whole reactions that were checked against tabulated enthalpies (of metal halides, carbonyls and RuO₄), all four methods put the way from the gaseous precursor to the film too far uphill, by a mean 1.6 to 1.9 eV a molecule (47% to 57% of the mean size). Their spread doesn't show this error, and how it's shared among the steps is unknown.", "A random 162 steps were searched again on PET-MAD alone, about three times as hard and from another seed. In rev-vdW-DF2 its top was over 0.1 eV lower (about 14% of a typical barrier) in 24, and that much higher in 11. Only 10 of the lower ones were converged saddles that lead to the products, and those were at most 0.5 eV lower.", "As a test of the program alone, VASP made r²SCAN+rVV10 single points on the same structures for 1099 steps of smaller fragments without spin. Its barriers differed from our DFT code's by a mean 0.004 eV (0.6% of their mean size), and by at most 0.03."], "outcome": "The top is a saddle that was converged on DFT's forces, with a negative curvature along its mode. DFT relaxations from its two sides gave the structures before and after it. Those could stop at 0.05 eV/Å, so either may be a shelf and no true minimum.", "top_above_the_reactants_eV": {"rev-vdW-DF2": 0.41, "r²SCAN+rVV10": 0.37, "optB88-vdW": 0.49, "RPBE": 0.42, "range": "0.12 eV, 28% of their mean size (0.12 eV without RPBE)"}, "top_above_the_free_molecule_eV": {"rev-vdW-DF2": -1.64, "r²SCAN+rVV10": -1.79, "optB88-vdW": -1.66, "RPBE": 0.3, "range": "2.09 eV, 155% of their mean size (0.15 eV without RPBE)", "signs": "differ, but only by RPBE's"}, "reaction_energy_eV": {"rev-vdW-DF2": -0.32, "r²SCAN+rVV10": -0.35, "optB88-vdW": -0.3, "RPBE": -0.44, "range": "0.14 eV, 40% of their mean size (0.05 eV without RPBE)", "signs": "agree"}, "rates": {"about": "By transition-state theory, at kT/h over the highest in free energy of the top and the two sides, with no tunnelling, diffusion or count of equivalent paths. Where two fragments meet, a constant is per site, and is to be multiplied by both coverages. The adsorbate's atoms vibrate harmonically on a rigid slab, with imaginary modes and those under 50 cm⁻¹ raised to that, which understates the entropy of what is loosely bound.", "°C": [200, 300, 400], "forward": {"rev-vdW-DF2_zero_point_change_to_the_top_eV": 0.01, "rev-vdW-DF2_prefactor_over_the_top_at_300_°C_per_s": "1.6e+12", "log10_rate_constant_per_s": {"rev-vdW-DF2": [7.6, 8.4, 9.0], "r²SCAN+rVV10": [8.1, 8.8, 9.3], "optB88-vdW": [6.8, 7.7, 8.4], "RPBE": [7.6, 8.4, 9.0], "range": [1.3, 1.1, 0.9], "range_without_RPBE": [1.3, 1.1, 0.9]}}, "backward": {"rev-vdW-DF2_zero_point_change_to_the_top_eV": 0.06, "rev-vdW-DF2_prefactor_over_the_top_at_300_°C_per_s": "1.2e+12", "log10_rate_constant_per_s": {"rev-vdW-DF2": [3.7, 5.1, 6.2], "r²SCAN+rVV10": [3.8, 5.2, 6.2], "optB88-vdW": [3.0, 4.6, 5.7], "RPBE": [2.4, 4.1, 5.2], "range": [1.4, 1.1, 1.0], "range_without_RPBE": [0.8, 0.6, 0.5]}}, "from_the_gas": {"about": "Of an ideal gas that is trapped at every collision, and then either leaves or takes this step, on 15 sites a nm².", "collisions_per_site_and_s_at_10_Pa": [5600.0, 5100.0, 4700.0], "log10_chance_per_collision": {"rev-vdW-DF2": [0.0, 0.0, 0.0], "r²SCAN+rVV10": [0.0, 0.0, 0.0], "optB88-vdW": [0.0, 0.0, 0.0], "RPBE": [-10.9, -10.3, -9.9], "range": [10.9, 10.3, 9.9], "range_without_RPBE": [0.0, 0.0, 0.0]}}}, "in_rev-vdW-DF2": {"apart": {"Al(CH3CH(CH2)CH3)2(Cp)*": "Al to 2 Al; C to 1 Al (×4)", "Al(CH3CH(CH2)CH3)(Cp)*": "Al to 4 Al; C to 1 Al (×3)", "CH3CH(CH2)CH3*": "C to 1 Al"}, "along_the_path": {"before": {"eV_against_the_top_on_the_structures_mesh": -0.21, "parting_Al1–C15_Å": 2.04, "bonded": "Al to 3 Al; C to 1 Al (×3)"}, "top": {"eV_against_the_top_on_the_structures_mesh": 0.0, "parting_Al1–C15_Å": 2.71, "bonded": "Al to 3 Al and 1 Ni; C to 1 Al (×4)"}, "after": {"eV_against_the_top_on_the_structures_mesh": -0.3, "parting_Al1–C15_Å": 3.63, "bonded": "Al to 2 Al; C to 1 Al (×5)"}}, "at_the_top": {"bonds_to_the_slab_Å": {"Al1–Al(s)": [2.5, 2.66, 2.73], "Al1–Ni(s)": [2.78], "C15–Al(s)": [2.11], "C30–Al(s)": [2.07], "C32–Al(s)": [2.36], "C34–Al(s)": [2.08]}, "own_bonds_Å": {"Al1–C2": 1.99, "C2–C5": 1.55, "C5–C7": 1.53, "C5–C11": 1.53, "C15–C18": 1.54, "C18–C20": 1.53, "C18–C24": 1.53, "C28–C30": 1.48, "Al1–C32": 2.22, "C30–C32": 1.57, "C32–C34": 1.58, "C28–C36": 1.37, "C34–C36": 1.49}, "bader_charge_e": -1.98, "bader_charges_e": {"Al1": 1.62, "C2": -0.67, "C5": 0.08, "C7": 0.02, "C11": 0.02, "C15": -0.72, "C18": 0.08, "C20": 0.02, "C24": 0.02, "C28": -0.14, "C30": -0.54, "C32": -0.77, "C34": -0.54, "C36": -0.19}, "work_function_eV": {"clean": 3.88, "with_it": 3.6}, "d_band_centre_of_the_bonded_atoms_when_clean_eV": -2.23, "largest_move_of_a_slab_atom_Å": 0.55, "wavenumbers_cm-1": "76i 6 50 56 67 77 87 98 108 111 126 145 190 200 206 219 232 241 244 247 279 286 312 321 355 367 373 401 428 508 518 570 574 615 639 681 739 753 804 807 826 838 887 891 895 921 922 934 936 941 958 973 981 990 1007 1043 1052 1068 1076 1117 1135 1142 1149 1157 1178 1186 1204 1228 1287 1301 1304 1309 1310 1339 1345 1358 1363 1369 1387 1421 1429 1430 1435 1444 1447 1448 1451 1479 2764 2797 2845 2882 2883 2902 2915 2926 2927 2928 2938 2957 2964 2970 2978 2984 2987 2989 2993 3000 3000 3067 3086", "structure_Å": "Al1 0.00 0.00 1.68; C2 -0.33 1.24 3.20; H3 -0.72 0.68 4.08; H4 -1.18 1.86 2.85; C5 0.84 2.15 3.64; H6 1.50 2.34 2.77; C7 0.33 3.51 4.12; H8 -0.35 3.39 4.98; H9 1.16 4.17 4.43; H10 -0.24 4.03 3.33; C11 1.68 1.48 4.72; H12 2.06 0.49 4.41; H13 1.08 1.33 5.64; H14 2.56 2.10 4.99; C15 -2.23 -1.35 2.41; H16 -3.26 -1.76 2.26; H17 -2.43 -0.31 2.70; C18 -1.63 -2.13 3.59; H19 -0.57 -1.83 3.75; C20 -2.39 -1.79 4.88; H21 -3.44 -2.10 4.79; H22 -1.95 -2.32 5.75; H23 -2.37 -0.71 5.09; C24 -1.64 -3.64 3.36; H25 -1.21 -4.18 4.22; H26 -2.67 -4.00 3.21; H27 -1.06 -3.92 2.47; C28 4.01 -1.94 2.37; H29 5.06 -1.83 2.62; C30 3.14 -0.81 1.99; H31 3.29 0.09 2.60; C32 1.69 -1.39 2.07; H33 1.31 -1.16 3.10; C34 1.89 -2.96 2.06; H35 1.21 -3.48 2.76; C36 3.32 -3.13 2.40; H37 3.76 -4.08 2.71; Ni(s) -0.67 0.18 -1.01; Al(s) 0.92 -1.41 -0.17; Al(s) -1.82 -1.54 0.35; Al(s) 0.91 1.69 -0.16; Al(s) 3.63 -0.31 0.04; Al(s) 1.70 -3.84 0.19"}}, "notes": ["Whatever has over nine atoms other than H is in a wider cell than the rest. Each energy is taken against its own cell's clean slab.", "No barrier was sought between the gas and its adsorbed state."], "notes_on_the_results": {"doubts": ["Al(CH3CH(CH2)CH3)2(Cp)* has a ring that lies on the slab, and holds its Al by only one carbon, so it's well on the way to splitting."]}, "run_times": ["a search for a fragment's poses with the learned potential PET-MAD (181 atoms): 3,200 s on 16 vCPUs (Intel Xeon).", "a search for a step's saddles with the learned potential PET-MAD (181 atoms): 3,874 s on 16 vCPUs (Intel Xeon).", "rev-vdW-DF2 search for a saddle and its ends in our DFT code, with the learned potential PET-MAD choosing the steps, 2 runs (181 atoms): 1,485 to 2,799 s each on 16 vCPUs (AMD EPYC).", "rev-vdW-DF2 relaxation of a slab in our DFT code (144 atoms): 128 s on 16 vCPUs (Intel Xeon).", "rev-vdW-DF2 single point on a slab in our DFT code, with a search for lower electronic states, 2 runs (144 atoms): 99 to 707 s each on 16 vCPUs (AMD EPYC, Intel Xeon).", "r²SCAN+rVV10 single point on a slab in our DFT code, with a search for lower electronic states, 2 runs (144 to 181 atoms): 293 to 380 s each on 16 vCPUs (AMD EPYC, Intel Xeon).", "optB88-vdW single point on a slab in our DFT code, with a search for lower electronic states, 2 runs (144 to 181 atoms): 102 to 127 s each on 16 vCPUs (AMD EPYC).", "RPBE single point on a slab in our DFT code, with a search for lower electronic states, 2 runs (144 to 181 atoms): 76 to 204 s each on 16 vCPUs (AMD EPYC, Intel Xeon).", "searches for saddles and their ends with a learned potential, and not DFT (181 atoms): 35 s on one shared H100.", "a run of our DFT code that needed more memory (181 atoms): 271 s on 16 vCPUs (AMD EPYC).", "rev-vdW-DF2 single point on a slab in our DFT code, with a search for lower electronic states (181 atoms): 544 s on 32 vCPUs (Intel Xeon).", "rev-vdW-DF2 force constants of an adsorbate by finite differences in our DFT code, 7 runs (181 atoms): 1,164 to 3,493 s each on 16 vCPUs (AMD EPYC, Intel Xeon)."]}